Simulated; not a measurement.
{"formula": "Sn3Ir2Te3", "space_group": "R-3", "property": "a calculation that gave no result", "of": {"calculation": "the electrons' response", "settings": {"functional": "hse06"}}, "method": {"name": "the electrons' response in HSE06, for the crystal as relaxed in r²SCAN+rVV10", "program": "dft"}, "notes": ["The remaining notes are on the crystal's structure and ground state.", "Without spin–orbit coupling, a narrow gap in r²SCAN+rVV10 of a compound of Sb, Te, Hg or Tl can be too wide as well as too narrow."], "structure": {"cell": {"a": 13.238, "c": 16.242}, "sites": [["Sn", "18f", 0.0017, 0.1644, 0.3393], ["Sn", "18f", 0.0555, 0.7854, 0.9449], ["Ir", "6c", 0, 0, 0.2499], ["Ir", "18f", 0.0008, 0.5003, 0.7517], ["Te", "18f", 0.0163, 0.1797, 0.834], ["Te", "18f", 0.053, 0.6016, 0.1016]], "relaxed_in": "r²SCAN+rVV10", "starting_structure": "a calculated one from the Materials Project"}, "ground_state": {"method": "r²SCAN+rVV10", "program": "dft", "energy_above_hull_meV_per_atom": 0, "magnetic_order": "none"}, "notes_on_the_results": {"notes": ["It was stopped before it finished."]}, "run_times": {"this_calculation": ["HSE06 single point (32 atoms, 3×3×3 k-mesh): 3.0 min on 16 vCPUs (Intel Xeon).", "HSE06 DFPT permittivity and Born charges with their ground state, unfinished (32 atoms, 3×3×3 k-mesh): 10 h on 32 vCPUs (Intel Xeon).", "Together these used 321 vCPU-hours."]}}